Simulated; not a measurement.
{"formula": "Hf2TiNi4As4", "space_group": "Pm", "property": "plasma frequency and Fermi velocity", "method": {"name": "r²SCAN", "program": "The DFT code and BoltzTraP2 26.3.1", "known_error": "In our tests on 28 metals, its plasma frequencies missed the measured ones by 13% in the median and were mostly too high, most of all in the magnets Fe and FeSn, at 1.7 and 2.6 times the measured."}, "notes": ["BoltzTraP2 interpolated the bands from 865 irreducible k-points. The sums over the Fermi surface are at 300 K, without spin–orbit coupling. The plasma frequency is Drude's, unscreened. All electrons are taken to have one mean free path λ, which isn't calculated. Correlations that make electrons heavier are left out."], "caution": "Some of these results are doubtful; see the notes after them.", "values": {"plasma_frequency_eV": 1.1, "rms_fermi_velocity_1e5_m_per_s": 2.05, "resistivity_times_mean_free_path_1e-16_ohm_m2": 90.3, "lowest_plasma_frequency_eV": 0.89, "highest_plasma_frequency_eV": 1.21, "resistivity_times_mean_free_path_along_best_axis_1e-16_ohm_m2": 70.0, "resistivity_times_mean_free_path_along_worst_axis_1e-16_ohm_m2": 136}, "structure": {"cell": {"a": 6.363, "b": 3.74, "c": 7.114, "beta": 90.27}, "sites": [["Hf", "1a", 0, 0, 0], ["Hf", "1a", 0.4941, 0, 0.142], ["Ti", "1b", 0.5482, 0.5, 0.5146], ["Ni", "1a", 0.4092, 0, 0.7629], ["Ni", "1a", 0.8908, 0, 0.3816], ["Ni", "1b", 0.1769, 0.5, 0.2656], ["Ni", "1b", 0.6611, 0.5, 0.8844], ["As", "1a", 0.2598, 0, 0.4606], ["As", "1a", 0.782, 0, 0.6922], ["As", "1b", 0.2811, 0.5, 0.9246], ["As", "1b", 0.7904, 0.5, 0.2089]], "relaxed_in": "r²SCAN", "starting_structure": "a calculated one from the Open Quantum Materials Database"}, "ground_state": {"method": "r²SCAN", "program": "dft", "energy_above_hull_meV_per_atom": 24, "magnetic_order": "none"}, "notes_on_the_results": {"notes": ["The plasma frequency is 1.21 eV along b, 1.17 at 8° from [101] and 0.89 at 15° from [10−1], with a root mean square of 1.10. On their own k-mesh, these sums have 0.17 states per eV and atom at the Fermi level.", "The resistivity times λ is 70.0 × 10⁻¹⁶ Ω m² along b, 86.3 at 8° from [101] and 136 at 15° from [10−1], with a harmonic mean of 90.3.", "In this method it has few carriers, whose number rests on a slight overlap of the bands, so these figures are only rough.", "The remaining notes are on the crystal's structure and ground state.", "The crystal lies 24 meV per atom above another structure of this formula, one from OQMD in space group Pm too but with its atoms arranged differently."]}, "run_times": {"this_property": ["r²SCAN single point with band energies, 5 runs (11 atoms, 252 k-points): from 22 s (bands at 130 k-points) to 66 s (bands at 865 k-points) on 16 vCPUs (AMD EPYC), summing to 3.3 min.", "BoltzTraP2, band interpolation and Boltzmann transport, 3 runs (11 atoms, 4 bands): from 2 s (130 irreducible k-points) to 4 s (865 irreducible k-points) on 4 vCPUs (Intel Xeon), summing to 9 s.", "Together these used 53 vCPU-minutes."]}}